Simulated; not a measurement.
{"formula": "Ca2TiRh5B2", "space_group": "P4/mbm", "property": "Bader charges", "method": {"name": "r²SCAN, with Bader's analysis of the density", "program": "our DFT code", "known_error": "In our tests on over 100 crystals, our DFT code's and VASP's mean charges of an element differed by 0.01 e in the median, and by about 0.3 e at most, in perchlorates, where our DFT code's match a calculation with all the electrons."}, "notes": ["Sites are numbered by element in the order of the structure's list, and are given only where an element's atoms differ by 0.05 e or more.", "A Bader charge is not an oxidation state: in a salt it's usually smaller, and in an alloy it also counts how the atoms share the space.", "Our own script averages the atoms' charges, and gives any maximum of the density on a bond between two like atoms of a non-metal or metalloid to those atoms.", "Electrons between the atoms, as in an electride, count as an atom's unless the density has a maximum there."], "structure": {"cell": {"a": 9.693, "c": 2.995}, "sites": [["Ca", "4g", 0.1765, 0.6765, 0], ["Ti", "2a", 0, 0, 0], ["Rh", "2c", 0, 0.5, 0.5], ["Rh", "8j", 0.0691, 0.2202, 0.5], ["B", "4g", 0.378, 0.878, 0]], "relaxed_in": "r²SCAN", "starting_structure": "a calculated one from the Alexandria database"}, "values": {"mean_charges_e": {"Ca": 1.3, "Ti": 1.44, "Rh": -0.77, "B": -0.1}, "charges_of_unlike_sites_e": {"Rh1": -0.43, "Rh2": -0.85}, "mean_basin_volumes_Å3": {"Ca": 11.2, "Ti": 10.1, "Rh": 18.5, "B": 7.8}}, "ground_state": {"method": "r²SCAN", "program": "our DFT code", "energy_above_hull_meV_per_atom": 18, "magnetic_order": "none"}, "run_times": {"this_property": ["Our DFT code, r²SCAN single point with Bader charges (20 atoms, 324 k-points): 23 s on 16 vCPUs (Intel Xeon)."]}}